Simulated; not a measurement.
{"formula": "AlSiAsS", "space_group": "P3m1", "property": "surface energy and band edges", "of": {"face": "(0 0 0 1)", "terminations": ["S, with Al at 0.98 Å beneath it as cut", "As, with Si at 1.10 Å beneath it as cut"]}, "method": {"name": "r²SCAN+rVV10 on a slab", "program": "dft"}, "notes": ["The cut breaks no bond between nearest neighbours.", "The slab's two sides differ, so its energy and stress are their means, and any pair of numbers is in the order of the terminations.", "The slab is bare and stoichiometric. A learned potential (PET-OMat) chose its cut.", "The remaining notes are on the crystal's structure and ground state.", "The gap in r²SCAN+rVV10 is typically 20 to 30% too narrow, by our tests."], "caution": "Some of these results are doubtful; see the notes after them.", "structure": {"cell": {"a": 3.641, "c": 7.882}, "sites": [["Al", "1a", 0, 0, 0], ["Si", "1a", 0, 0, 0.3082], ["As", "1b", "1/3", "2/3", 0.4474], ["S", "1c", "2/3", "1/3", 0.8759]], "relaxed_in": "r²SCAN+rVV10", "starting_structure": "a calculated one from the Alexandria database", "slab": {"atoms": 12, "thickness_A": 23.6, "surface_cell": {"a": 3.64, "b": 3.64, "gamma": 120.0}}}, "values": {"mean_surface_energy_J_per_m2": null, "ionisation_energy_eV": null, "electron_affinity_eV": null}, "ground_state": {"method": "r²SCAN+rVV10", "program": "dft", "energy_above_hull_meV_per_atom": 102, "magnetic_order": "none"}, "notes_on_the_results": {"notes": ["As cut, the slab has an electric field inside, from a polar cut or from charge that passes between its sides, and it wasn't relaxed. Another termination of this face needn't have one. Such a field tilts a slab's levels, and makes its energy depend on its thickness. So its figures are unreliable, and none is given as a value."], "on_the_method": {"known_error": "None applies, since it gives no value."}}, "run_times": {"this_property": ["The learned potential PET-OMat, first guess at the structure, which DFT may not use (4 atoms): 10 s on 4 vCPUs (AMD EPYC).", "The learned potential PET-OMat, screening and relaxations of candidate slabs (at most 128 atoms, 14 faces): 4.2 min on 16 vCPUs (AMD EPYC).", "r²SCAN+rVV10 single point, 2 runs: 5 s (4 atoms, 144 k-points) and 9 s (12 atoms, 36 k-points, cell with vacuum) on 4 vCPUs (AMD EPYC).", "r²SCAN+rVV10 single point with band energies, 2 runs (4 atoms, bands at 1 k-point): 5 s (72 k-points) and 6 s (243 k-points) on 4 vCPUs (AMD EPYC).", "HSE06 single point with band energies (4 atoms, 243 k-points, bands at 5 k-points): 28 s on 16 vCPUs (Intel Xeon).", "Together these used 76 vCPU-minutes."]}}